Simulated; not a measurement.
{"series": "Ions by the loss of Cl from SiClX2, in the gas", "what_changes": "the ligand X", "about": "These values are gathered from the members' own records, and the series may have further members that aren't given here. A pair of members is compared in the methods that have both. The methods disagree on it if two put it in opposite orders, each by more than any stated margin, and it's otherwise too close to tell if one is within that margin. Signs are counted likewise. A percentage is null where the mean size is within the margin. Agreement between methods doesn't show that they're right.", "quantities": [{"quantity": "the threshold at 0 K of dissociative attachment, with the electron on what is lost, in eV", "methods_and_checks": ["A threshold is the least energy that an electron has to bring for the parts at rest, with no barrier or resonance calculated, and a negative one means that the step gives out energy. Single points in PySCF, in a triple-zeta basis with diffuse functions (quadruple zeta for CCSD(T)), on ωB97X-D3(BJ) structures, with a shared spin–orbit shift and, unless the value is vertical, zero-point energy. A member may never have been made. Each ion has the lowest form that any start reached. Other isomers weren't searched for, and may lie lower. Thresholds of attachment aren't checked against measurements."], "members": [{"member": "e⁻ + SiH2Cl → SiH2 + Cl⁻ (X = H)", "ωB97M-V": 0.02, "PBE0-D3(BJ)": 0.36, "r²SCAN-D4": 0.47, "B2GP-PLYP-D3(BJ)": 0.21, "CCSD(T)": 0.1}, {"member": "e⁻ + SiMe2Cl → SiMe2 + Cl⁻ (X = Me)", "ωB97M-V": 0.11, "PBE0-D3(BJ)": 0.45, "r²SCAN-D4": 0.54, "B2GP-PLYP-D3(BJ)": 0.31, "CCSD(T)": 0.2}, {"member": "e⁻ + SiEt2Cl → SiEt2 + Cl⁻ (X = Et)", "ωB97M-V": 0.13, "PBE0-D3(BJ)": 0.47, "r²SCAN-D4": 0.55, "B2GP-PLYP-D3(BJ)": 0.33, "CCSD(T)": 0.22}, {"member": "e⁻ + SiF2Cl → SiF2 + Cl⁻ (X = F)", "ωB97M-V": -1.12, "PBE0-D3(BJ)": -0.72, "r²SCAN-D4": -0.58, "B2GP-PLYP-D3(BJ)": -0.88, "CCSD(T)": -0.94}, {"member": "e⁻ + SiClBr2 → SiBr2 + Cl⁻ (X = Br)", "ωB97M-V": -0.83, "PBE0-D3(BJ)": -0.51, "r²SCAN-D4": -0.43, "B2GP-PLYP-D3(BJ)": -0.65, "CCSD(T)": -0.72}, {"member": "e⁻ + SiClI2 → SiI2 + Cl⁻ (X = I)", "ωB97M-V": -0.71, "PBE0-D3(BJ)": -0.43, "r²SCAN-D4": -0.38, "B2GP-PLYP-D3(BJ)": -0.56, "CCSD(T)": -0.64}, {"member": "e⁻ + SiCl(NH2)2 → Si(NH2)2 + Cl⁻ (X = NH2, amido)", "ωB97M-V": -0.95, "PBE0-D3(BJ)": -0.61, "r²SCAN-D4": -0.53, "B2GP-PLYP-D3(BJ)": -0.76, "CCSD(T)": -0.83}, {"member": "e⁻ + SiCl(NMe2)2 → Si(NMe2)2 + Cl⁻ (X = NMe2, dimethylamido)", "ωB97M-V": -0.78, "PBE0-D3(BJ)": -0.47, "r²SCAN-D4": -0.4, "B2GP-PLYP-D3(BJ)": -0.61, "CCSD(T)": -0.69}, {"member": "e⁻ + SiCl(OH)2 → Si(OH)2 + Cl⁻ (X = OH, hydroxo)", "ωB97M-V": -1.01, "PBE0-D3(BJ)": -0.63, "r²SCAN-D4": -0.52, "B2GP-PLYP-D3(BJ)": -0.8, "CCSD(T)": -0.87}, {"member": "e⁻ + SiCl(OMe)2 → Si(OMe)2 + Cl⁻ (X = OMe, methoxo)", "ωB97M-V": -0.99, "PBE0-D3(BJ)": -0.63, "r²SCAN-D4": -0.53, "B2GP-PLYP-D3(BJ)": -0.78, "CCSD(T)": -0.85}], "agreement": {"margin": 0.05, "all methods": {"on_each_member's_sign": {"agree": 9, "disagree": 0, "too_close_to_tell": 1}, "on_each_pair's_order": {"agree": 36, "disagree": 0, "too_close_to_tell": 9}}, "PBE0-D3(BJ) against ωB97M-V": {"on_each_member's_sign": {"agree": 9, "disagree": 0, "too_close_to_tell": 1}, "on_each_pair's_order": {"agree": 39, "disagree": 0, "too_close_to_tell": 6}, "mean_difference": 0.341, "mean_absolute_difference_as_percent_of_the_mean_size": 51.3, "mean_absolute_difference_in_changes_between_members_as_percent_of_their_mean_size": 7.1}, "r²SCAN-D4 against ωB97M-V": {"on_each_member's_sign": {"agree": 9, "disagree": 0, "too_close_to_tell": 1}, "on_each_pair's_order": {"agree": 36, "disagree": 0, "too_close_to_tell": 9}, "mean_difference": 0.432, "mean_absolute_difference_as_percent_of_the_mean_size": 65.0, "mean_absolute_difference_in_changes_between_members_as_percent_of_their_mean_size": 12.3}, "B2GP-PLYP-D3(BJ) against ωB97M-V": {"on_each_member's_sign": {"agree": 9, "disagree": 0, "too_close_to_tell": 1}, "on_each_pair's_order": {"agree": 39, "disagree": 0, "too_close_to_tell": 6}, "mean_difference": 0.194, "mean_absolute_difference_as_percent_of_the_mean_size": 29.2, "mean_absolute_difference_in_changes_between_members_as_percent_of_their_mean_size": 5.1}, "CCSD(T) against ωB97M-V": {"on_each_member's_sign": {"agree": 9, "disagree": 0, "too_close_to_tell": 1}, "on_each_pair's_order": {"agree": 39, "disagree": 0, "too_close_to_tell": 6}, "mean_difference": 0.111, "mean_absolute_difference_as_percent_of_the_mean_size": 16.7, "mean_absolute_difference_in_changes_between_members_as_percent_of_their_mean_size": 7.1}}}, {"quantity": "the threshold at 0 K of dissociative ionisation, in eV", "methods_and_checks": ["A threshold is the least energy that an electron has to bring for the parts at rest, with no barrier or resonance calculated, and a negative one means that the step gives out energy. Single points in PySCF, in a triple-zeta basis with diffuse functions (quadruple zeta for CCSD(T)), on ωB97X-D3(BJ) structures, with a shared spin–orbit shift and, unless the value is vertical, zero-point energy. A member may never have been made. Each ion has the lowest form that any start reached. Other isomers weren't searched for, and may lie lower. The check that follows covers only the members that are marked as within it. On 16 measured thresholds of dissociative ionisation (of halomethanes, three hydrides and three carbonyls), ωB97M-V is off by a mean of 0.25 eV (2.1%), which passes the limit of 3% that was set beforehand, as do its trends."], "members": [{"member": "e⁻ + SiH2Cl → SiH2⁺ + Cl + 2 e⁻ (X = H)", "ωB97M-V": 12.65, "PBE0-D3(BJ)": 12.81, "r²SCAN-D4": 12.91, "B2GP-PLYP-D3(BJ)": 12.62, "CCSD(T)": 12.73}, {"member": "e⁻ + SiMe2Cl → SiMe2⁺ + Cl + 2 e⁻ (X = Me)", "ωB97M-V": 11.44, "PBE0-D3(BJ)": 11.54, "r²SCAN-D4": 11.59, "B2GP-PLYP-D3(BJ)": 11.45, "CCSD(T)": 11.57}, {"member": "e⁻ + SiEt2Cl → SiEt2⁺ + Cl + 2 e⁻ (X = Et)", "ωB97M-V": 11.26, "PBE0-D3(BJ)": 11.29, "r²SCAN-D4": 11.35, "B2GP-PLYP-D3(BJ)": 11.3, "CCSD(T)": 11.38}, {"member": "e⁻ + SiF2Cl → SiF2⁺ + Cl + 2 e⁻ (X = F)", "ωB97M-V": 13.26, "PBE0-D3(BJ)": 13.41, "r²SCAN-D4": 13.43, "B2GP-PLYP-D3(BJ)": 13.27, "CCSD(T)": 13.35}, {"member": "e⁻ + SiClBr2 → SiBr2⁺ + Cl + 2 e⁻ (X = Br)", "ωB97M-V": 12.03, "PBE0-D3(BJ)": 12.11, "r²SCAN-D4": 12.13, "B2GP-PLYP-D3(BJ)": 12.0, "CCSD(T)": 12.06}, {"member": "e⁻ + SiClI2 → SiI2⁺ + Cl + 2 e⁻ (X = I)", "ωB97M-V": 11.63, "PBE0-D3(BJ)": 11.66, "r²SCAN-D4": 11.66, "B2GP-PLYP-D3(BJ)": 11.54, "CCSD(T)": 11.56}, {"member": "e⁻ + SiCl(NH2)2 → Si(NH2)2⁺ + Cl + 2 e⁻ (X = NH2, amido)", "ωB97M-V": 10.92, "PBE0-D3(BJ)": 11.0, "r²SCAN-D4": 11.01, "B2GP-PLYP-D3(BJ)": 10.88, "CCSD(T)": 10.96}, {"member": "e⁻ + SiCl(NMe2)2 → Si(NMe2)2⁺ + Cl + 2 e⁻ (X = NMe2, dimethylamido)", "ωB97M-V": 10.36, "PBE0-D3(BJ)": 10.39, "r²SCAN-D4": 10.4, "B2GP-PLYP-D3(BJ)": 10.27, "CCSD(T)": 10.36}, {"member": "e⁻ + SiCl(OH)2 → Si(OH)2⁺ + Cl + 2 e⁻ (X = OH, hydroxo)", "ωB97M-V": 11.7, "PBE0-D3(BJ)": 11.83, "r²SCAN-D4": 11.84, "B2GP-PLYP-D3(BJ)": 11.7, "CCSD(T)": 11.8}, {"member": "e⁻ + SiCl(OMe)2 → Si(OMe)2⁺ + Cl + 2 e⁻ (X = OMe, methoxo)", "ωB97M-V": 11.2, "PBE0-D3(BJ)": 11.31, "r²SCAN-D4": 11.31, "B2GP-PLYP-D3(BJ)": 11.15, "CCSD(T)": 11.27}], "agreement": {"margin": 0.05, "all methods": {"on_each_member's_sign": {"agree": 10, "disagree": 0}, "on_each_pair's_order": {"agree": 43, "disagree": 0, "too_close_to_tell": 2}}, "PBE0-D3(BJ) against ωB97M-V": {"on_each_member's_sign": {"agree": 10, "disagree": 0}, "on_each_pair's_order": {"agree": 44, "disagree": 0, "too_close_to_tell": 1}, "mean_difference": 0.09, "mean_absolute_difference_as_percent_of_the_mean_size": 0.8, "mean_absolute_difference_in_changes_between_members_as_percent_of_their_mean_size": 6.0}, "r²SCAN-D4 against ωB97M-V": {"on_each_member's_sign": {"agree": 10, "disagree": 0}, "on_each_pair's_order": {"agree": 44, "disagree": 0, "too_close_to_tell": 1}, "mean_difference": 0.118, "mean_absolute_difference_as_percent_of_the_mean_size": 1.0, "mean_absolute_difference_in_changes_between_members_as_percent_of_their_mean_size": 7.8}, "B2GP-PLYP-D3(BJ) against ωB97M-V": {"on_each_member's_sign": {"agree": 10, "disagree": 0}, "on_each_pair's_order": {"agree": 45, "disagree": 0}, "mean_difference": -0.027, "mean_absolute_difference_as_percent_of_the_mean_size": 0.3, "mean_absolute_difference_in_changes_between_members_as_percent_of_their_mean_size": 5.2}, "CCSD(T) against ωB97M-V": {"on_each_member's_sign": {"agree": 10, "disagree": 0}, "on_each_pair's_order": {"agree": 44, "disagree": 0, "too_close_to_tell": 1}, "mean_difference": 0.059, "mean_absolute_difference_as_percent_of_the_mean_size": 0.6, "mean_absolute_difference_in_changes_between_members_as_percent_of_their_mean_size": 7.2}}}, {"quantity": "the threshold at 0 K of dissociative attachment, with the electron on what remains, in eV", "methods_and_checks": ["A threshold is the least energy that an electron has to bring for the parts at rest, with no barrier or resonance calculated, and a negative one means that the step gives out energy. Single points in PySCF, in a triple-zeta basis with diffuse functions (quadruple zeta for CCSD(T)), on ωB97X-D3(BJ) structures, with a shared spin–orbit shift and, unless the value is vertical, zero-point energy. A member may never have been made. Each ion has the lowest form that any start reached. Other isomers weren't searched for, and may lie lower. Thresholds of attachment aren't checked against measurements."], "members": [{"member": "e⁻ + SiH2Cl → SiH2⁻ + Cl (X = H)", "ωB97M-V": 2.62, "PBE0-D3(BJ)": 2.64, "r²SCAN-D4": 2.67, "B2GP-PLYP-D3(BJ)": 2.69, "CCSD(T)": 2.56}, {"member": "e⁻ + SiMe2Cl → SiMe2⁻ + Cl (X = Me)", "ωB97M-V": 3.37, "PBE0-D3(BJ)": 3.42, "r²SCAN-D4": 3.45, "B2GP-PLYP-D3(BJ)": 3.4, "CCSD(T)": 3.27}, {"member": "e⁻ + SiEt2Cl → SiEt2⁻ + Cl (X = Et)", "ωB97M-V": 3.29, "PBE0-D3(BJ)": 3.34, "r²SCAN-D4": 3.35, "B2GP-PLYP-D3(BJ)": 3.32, "CCSD(T)": 3.19}, {"member": "e⁻ + SiF2Cl → SiF2⁻ + Cl (X = F)", "ωB97M-V": 2.27, "PBE0-D3(BJ)": 2.35, "r²SCAN-D4": 2.49, "B2GP-PLYP-D3(BJ)": 2.36, "CCSD(T)": 2.33}, {"member": "e⁻ + SiClBr2 → SiBr2⁻ + Cl (X = Br)", "ωB97M-V": 1.41, "PBE0-D3(BJ)": 1.46, "r²SCAN-D4": 1.55, "B2GP-PLYP-D3(BJ)": 1.43, "CCSD(T)": 1.35}, {"member": "e⁻ + SiClI2 → SiI2⁻ + Cl (X = I)", "ωB97M-V": 1.16, "PBE0-D3(BJ)": 1.22, "r²SCAN-D4": 1.29, "B2GP-PLYP-D3(BJ)": 1.21, "CCSD(T)": 1.1}], "agreement": {"margin": 0.05, "all methods": {"on_each_member's_sign": {"agree": 6, "disagree": 0}, "on_each_pair's_order": {"agree": 15, "disagree": 0}}, "PBE0-D3(BJ) against ωB97M-V": {"on_each_member's_sign": {"agree": 6, "disagree": 0}, "on_each_pair's_order": {"agree": 15, "disagree": 0}, "mean_difference": 0.0517, "mean_absolute_difference_as_percent_of_the_mean_size": 2.2, "mean_absolute_difference_in_changes_between_members_as_percent_of_their_mean_size": 1.9}, "r²SCAN-D4 against ωB97M-V": {"on_each_member's_sign": {"agree": 6, "disagree": 0}, "on_each_pair's_order": {"agree": 15, "disagree": 0}, "mean_difference": 0.113, "mean_absolute_difference_as_percent_of_the_mean_size": 4.8, "mean_absolute_difference_in_changes_between_members_as_percent_of_their_mean_size": 6.7}, "B2GP-PLYP-D3(BJ) against ωB97M-V": {"on_each_member's_sign": {"agree": 6, "disagree": 0}, "on_each_pair's_order": {"agree": 15, "disagree": 0}, "mean_difference": 0.0483, "mean_absolute_difference_as_percent_of_the_mean_size": 2.1, "mean_absolute_difference_in_changes_between_members_as_percent_of_their_mean_size": 2.9}, "CCSD(T) against ωB97M-V": {"on_each_member's_sign": {"agree": 6, "disagree": 0}, "on_each_pair's_order": {"agree": 15, "disagree": 0}, "mean_difference": -0.0533, "mean_absolute_difference_as_percent_of_the_mean_size": 3.1, "mean_absolute_difference_in_changes_between_members_as_percent_of_their_mean_size": 5.4}}}]}